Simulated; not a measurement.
{"formula": "BaB2S4", "space_group": "R-3", "property": "refractive index and optical absorption", "method": {"name": "r²SCAN+rVV10 by independent particles, moved to HSE06's gap, without excitons, local fields, phonons or spin–orbit coupling", "program": "dft", "known_error": "In our tests on 54 crystals with direct gaps over 1.2 eV, it missed the refractive index measured below the gap by 3% on average, while Abbe numbers were about a quarter too high, and absorption near the edge was often only half the measured."}, "notes": ["Local fields, which are strong in a molecule or a molecular ion, would lower the index most along its bonds, and can halve the birefringence.", "The onsets share the error of HSE06's gap. In our tests on 150 semiconductors to which it gave 1 to 4 eV, HSE06 missed the measured gap by 0.3 eV on average, and was up to about 1 eV too narrow in ionic ones.", "Coordinates of k are in the reciprocal axes of the conventional cell.", "The remaining notes are on the crystal's structure and ground state.", "The gap in r²SCAN+rVV10 is typically 20 to 30% too narrow, by our tests."], "caution": "The crystal's structure or ground state is in some doubt; see the notes after the results.", "structure": {"cell": {"a": 8.825, "c": 22.445}, "sites": [["Ba", "3a", 0, 0, 0], ["Ba", "6c", 0, 0, 0.1998], ["B", "18f", 0.0328, 0.2133, 0.5806], ["S", "18f", 0.0347, 0.2274, 0.415], ["S", "18f", 0.0357, 0.2775, 0.9052]], "relaxed_in": "r²SCAN+rVV10", "starting_structure": "a guess, made by putting other elements into another crystal's structure, and relaxing or resizing it with learned potentials"}, "values": {"refractive_index_at_long_wavelengths": 2.09, "electronic_permittivity": 4.38, "refractive_index_at_589_nm": 2.18, "refractive_index_at_589_nm_by_polarisation": {"across c": 2.31, "along c": 1.89}, "birefringence_at_long_wavelengths": 0.362, "birefringence_at_589_nm": 0.422, "abbe_number": 17, "onset_of_direct_absorption_at_1_per_μm_eV": 3.97, "onset_above_band_gap_eV": 0.08, "onset_of_direct_absorption_at_10_per_μm_eV": 4.1, "direct_absorption_at_589_nm_per_μm": 0, "efficiency_of_an_ideal_solar_cell_0.5_μm_thick_by_direct_absorption_percent": 0.0}, "ground_state": {"method": "r²SCAN+rVV10", "program": "dft", "energy_above_hull_meV_per_atom": 34, "magnetic_order": "none"}, "notes_on_the_results": {"notes": ["Every transition is moved up by 0.71 eV, which makes the least direct gap 3.92 eV, as in HSE06. The band gap in HSE06 is 3.88 eV, and without phonons nothing is absorbed between the two.", "The transition across r²SCAN+rVV10's least direct gap, at a point near k = (0.59, −0.4, 0.63), is weak: its Kane energy 2|p|²/m is 0.04 eV, as a mean over polarisations (0.05 across c and 0.02 along c). The first transition at that point whose mean Kane energy is 1 eV or more lies 0.72 eV higher.", "Some polarisation reaches 1 per μm at 3.96 eV, and at 4.08 eV all of them do, a spread of 0.12 eV. By axis, it is first reached at 3.96 eV across c and 4.08 eV along c.", "Up to 11 eV, the mean ε₂, smoothed by 0.1 eV, has peaks of 6.0 at 4.6 eV and 6.5 at 8.1 eV.", "The remaining notes are on the crystal's structure and ground state.", "The crystal lies 34 meV per atom above another structure of this formula, a measured one (COD 1510637) in space group Cc."]}, "run_times": {"this_property": ["HSE06 single point with band energies (21 atoms, 16 k-points, bands at 4 k-points): 22 s on 16 vCPUs (AMD EPYC).", "r²SCAN+rVV10 single point with independent-particle optics (21 atoms, 50 k-points, 168 bands, k·p interpolation between the k-points): 41 s on 16 vCPUs (Intel Xeon).", "r²SCAN+rVV10 single point with independent-particle optics (21 atoms, 50 k-points, 1 k-point for the optics, 57 empty bands): 19 s on 16 vCPUs (AMD EPYC).", "Together these used 22 vCPU-minutes."]}}